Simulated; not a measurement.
{"formula": "Nb2RuB2", "space_group": "P4/mnc", "property": "phonon spectrum", "method": {"name": "harmonic phonons by finite displacements in r²SCAN", "program": "The DFT code for the forces and phonopy 4.13 for the interpolation, with our own scripts for the force constants and sums", "known_error": "In our tests on crystals that r²SCAN makes metals without moments, the entropy at 298 K was typically 2% from the measured one and at worst 13% too low (13 crystals), the highest optical frequency at Γ, without any longitudinal shift, typically 4% and at worst 14% (14), and the zone's boundary wasn't tested."}, "notes": ["The force constants are from frozen waves at 6 distinct wavevectors, on a superlattice that is at least 11 Å across.", "The electrons are smeared by 0.15 eV, which weakens any anomaly that comes from the Fermi surface.", "The sums over the modes are given whether or not the crystal survives to each temperature, and leave out anharmonicity, thermal expansion and the electrons' part.", "The k-points can move a metal's low modes far: in our tests a denser mesh raised one by half in one metal, and made a large imaginary one real in another.", "An instability that the Fermi surface causes between the calculated wavevectors could be missed, as could a weak one to a uniform strain.", "The Debye temperature is that of a Debye spectrum with the same mean frequency, and can lie far from the usual one, which rests on the sound waves.", "The dispersion's lines are in the reciprocal axes of the conventional cell, and run from Γ up to the wave that doubles the primitive cell. A point with * is interpolated, which is least sure for the lowest branches, and can make a real mode imaginary."], "values": {"has_imaginary_modes": false, "highest_frequency_cm-1": 620, "optical_frequencies_at_gamma_cm-1": [156, 156, 156, 159, 164, 169, 169, 169, 175, 177, 181, 182, 190, 190, 198, 198, 201, 201, 201, 201, 202, 208, 208, 222, 223, 227, 238, 238, 244, 249, 249, 256, 269, 430, 430, 455, 455, 495, 506, 506, 512, 514, 520, 520, 530, 550, 550, 553, 577, 582, 582, 591, 598, 598, 599, 610, 620], "frequencies_at_zone_boundary_cm-1": {"Z": [104, 104, 104, 104, 146, 146, 156, 156, 163, 163, 172, 172, 172, 172, 190, 190, 194, 194, 194, 194, 194, 194, 210, 210, 210, 210, 223, 223, 238, 238, 245, 245, 245, 245, 262, 262, 440, 440, 440, 440, 512, 512, 512, 512, 512, 512, 523, 523, 567, 567, 570, 570, 570, 570, 580, 580, 590, 590, 618, 618], "R": [111, 111, 114, 114, 131, 131, 160, 160, 173, 173, 176, 176, 181, 181, 185, 185, 193, 193, 202, 202, 208, 208, 210, 210, 222, 222, 224, 224, 225, 225, 229, 229, 250, 250, 252, 252, 450, 450, 453, 453, 504, 504, 506, 506, 516, 516, 516, 516, 567, 567, 571, 571, 573, 573, 576, 576, 606, 606, 609, 609], "X": [113, 113, 114, 114, 152, 152, 153, 153, 162, 162, 164, 164, 174, 174, 176, 176, 191, 191, 195, 195, 204, 204, 206, 206, 219, 219, 223, 223, 227, 227, 230, 230, 254, 254, 255, 255, 444, 444, 458, 458, 500, 500, 507, 507, 508, 508, 528, 528, 546, 546, 562, 562, 581, 581, 598, 598, 606, 606, 613, 613], "A": [116, 116, 153, 153, 156, 156, 156, 156, 156, 156, 165, 165, 165, 165, 171, 171, 205, 205, 208, 208, 211, 211, 211, 211, 220, 220, 220, 220, 222, 222, 239, 239, 244, 244, 244, 244, 452, 452, 455, 455, 503, 503, 514, 514, 514, 514, 514, 514, 562, 562, 568, 568, 568, 568, 577, 577, 605, 605, 605, 605], "M": [126, 126, 134, 134, 139, 139, 150, 150, 157, 157, 159, 159, 175, 175, 192, 192, 196, 196, 198, 198, 199, 199, 210, 210, 219, 219, 219, 219, 226, 226, 235, 235, 237, 237, 248, 248, 457, 457, 458, 458, 500, 500, 504, 504, 516, 516, 523, 523, 547, 547, 561, 561, 576, 576, 599, 599, 607, 607, 608, 608]}, "dispersion_cm-1": {"(ζ, 0, 0)": {"ζ = 0": [0, 0, 0, 156, 156, 156, 159, 164, 169, 169, 169, 175, 177, 181, 182, 189, 189, 197, 197, 201, 201, 201, 201, 202, 208, 208, 222, 223, 227, 238, 238, 244, 249, 249, 256, 269, 430, 430, 455, 455, 495, 506, 506, 512, 514, 520, 520, 530, 550, 550, 553, 577, 581, 582, 591, 598, 598, 599, 610, 620], "ζ = 1/4*": [62, 63, 102, 147, 148, 153, 156, 156, 159, 163, 170, 172, 174, 174, 179, 187, 191, 195, 196, 197, 202, 204, 205, 208, 209, 216, 219, 221, 230, 233, 239, 242, 246, 252, 254, 264, 435, 438, 456, 457, 497, 501, 504, 510, 514, 514, 520, 530, 547, 548, 556, 572, 580, 588, 593, 598, 601, 602, 609, 619], "ζ = 1/2": [113, 113, 114, 114, 152, 152, 153, 153, 162, 162, 164, 164, 174, 174, 176, 176, 191, 191, 195, 195, 204, 204, 206, 206, 219, 219, 223, 223, 227, 227, 230, 230, 254, 254, 255, 255, 444, 444, 458, 458, 500, 500, 507, 507, 508, 508, 528, 528, 546, 546, 562, 562, 581, 581, 598, 598, 606, 606, 613, 613]}, "(ζ, ζ, 0)": {"ζ = 0": [0, 0, 0, 156, 156, 156, 159, 164, 169, 169, 169, 175, 177, 181, 182, 189, 189, 197, 197, 201, 201, 201, 201, 202, 208, 208, 222, 223, 227, 238, 238, 244, 249, 249, 256, 269, 430, 430, 455, 455, 495, 506, 506, 512, 514, 520, 520, 530, 550, 550, 553, 577, 581, 582, 591, 598, 598, 599, 610, 620], "ζ = 1/4*": [81, 83, 133, 135, 142, 152, 154, 159, 164, 164, 165, 169, 172, 173, 177, 186, 186, 190, 199, 201, 202, 205, 206, 207, 211, 212, 218, 223, 231, 232, 237, 239, 242, 249, 250, 262, 444, 445, 454, 460, 498, 499, 503, 506, 513, 516, 522, 529, 547, 548, 557, 569, 578, 585, 595, 599, 602, 604, 608, 618], "ζ = 1/2": [126, 126, 134, 134, 139, 139, 150, 150, 157, 157, 159, 159, 175, 175, 192, 192, 196, 196, 198, 198, 199, 199, 210, 210, 219, 219, 219, 219, 226, 226, 235, 235, 237, 237, 248, 248, 457, 457, 458, 458, 500, 500, 504, 504, 516, 516, 523, 523, 547, 547, 561, 561, 576, 576, 599, 599, 607, 607, 608, 608]}, "(0, 0, ζ)": {"ζ = 0": [0, 0, 0, 156, 156, 156, 159, 164, 169, 169, 169, 175, 177, 181, 182, 189, 189, 197, 197, 201, 201, 201, 201, 202, 208, 208, 222, 223, 227, 238, 238, 244, 249, 249, 256, 269, 430, 430, 455, 455, 495, 506, 506, 512, 514, 520, 520, 530, 550, 550, 553, 577, 581, 582, 591, 598, 598, 599, 610, 620], "ζ = 1/4*": [54, 54, 88, 147, 147, 152, 153, 161, 161, 162, 172, 179, 180, 182, 184, 184, 187, 196, 196, 199, 199, 206, 206, 208, 208, 209, 209, 229, 230, 240, 240, 249, 249, 249, 250, 268, 432, 432, 450, 450, 502, 507, 507, 515, 516, 517, 517, 528, 555, 555, 557, 577, 577, 584, 587, 589, 589, 596, 613, 620], "ζ = 1/2": [104, 104, 104, 104, 146, 146, 156, 156, 163, 163, 172, 172, 172, 172, 190, 190, 194, 194, 194, 194, 194, 194, 210, 210, 210, 210, 223, 223, 238, 238, 245, 245, 245, 245, 262, 262, 440, 440, 440, 440, 512, 512, 512, 512, 512, 512, 523, 523, 567, 567, 570, 570, 570, 570, 580, 580, 590, 590, 618, 618]}}, "density_of_states": {"bin_width_cm-1": 40, "percent_of_modes": [0, 1, 3, 9, 19, 20, 8, 0, 0, 0, 1, 6, 11, 5, 11, 6]}, "mean_frequency_cm-1": 329, "mean_frequency_by_element_cm-1": {"Nb": 202, "Ru": 186, "B": 528}, "debye_temperature_of_the_mean_frequency_K": 631, "widest_gap_cm-1": 161, "branch_groups": [{"branches": 36, "range_cm-1": [0, 269], "kinetic_energy_percent": {"Nb": 65, "Ru": 33}}, {"branches": 4, "range_cm-1": [430, 460], "kinetic_energy_percent": {"B": 96}}, {"branches": 8, "range_cm-1": [495, 530], "kinetic_energy_percent": {"B": 97}}, {"branches": 12, "range_cm-1": [546, 620], "kinetic_energy_percent": {"B": 98}}], "zero_point_energy_meV_per_atom": 61.2, "vibrational_free_energy_meV_per_atom": {"50 K": 61, "100 K": 60, "200 K": 51, "298 K": 34, "600 K": -55, "1000 K": -230}, "vibrational_entropy_J_per_K_mol_atoms": {"50 K": 0.7, "100 K": 4.4, "200 K": 13.0, "298 K": 20.2, "600 K": 35.5, "1000 K": 47.7}, "isochoric_heat_capacity_J_per_K_mol_atoms": {"50 K": 2.4, "100 K": 8.6, "200 K": 16.1, "298 K": 19.8, "600 K": 23.4, "1000 K": 24.4}, "isochoric_specific_heat_at_298_K_J_per_g_K": 0.321, "mean_on_site_force_constant_N_per_m": {"Nb": 246, "Ru": 221, "B": 181}, "rms_displacement_along_one_axis_at_298_K_Å": {"Nb": 0.052, "Ru": 0.053, "B": 0.066}, "rms_displacement_along_one_axis_at_0_K_Å": {"Nb": 0.031, "Ru": 0.031, "B": 0.056}, "rms_displacement_by_axis_at_298_K_Å": {"Nb": {"c": 0.054, "perpendicular to c": 0.051}, "Ru": {"c": 0.058, "perpendicular to c": 0.051}, "B": {"c": 0.065, "perpendicular to c": 0.066}}}, "structure": {"cell": {"a": 5.899, "c": 6.811}, "sites": [["Nb", "8h", 0.1667, 0.313, 0], ["Ru", "4e", 0, 0, 0.2792], ["B", "8g", 0.1122, 0.6122, 0.25]], "relaxed_in": "r²SCAN", "starting_structure": "a calculated one from the Open Quantum Materials Database"}, "ground_state": {"method": "r²SCAN", "program": "dft", "energy_above_hull_meV_per_atom": 33, "magnetic_order": "none"}, "notes_on_the_results": {"notes": ["The zone's boundary is listed only where a wave doubles the cell. The softest mode there has 57% of its kinetic energy on Nb and 38% on Ru, and moves the atoms mostly perpendicular to c. Ru moves furthest."]}, "run_times": {"this_property": ["r²SCAN single point, 41 runs: from 7 s (20 atoms, 432 k-points) to 2.2 min (40 atoms, 216 k-points) on 16 vCPUs, summing to 60 min.", "phonopy, phonon spectrum and thermal properties from given force constants (20 atoms): 2 s on 4 vCPUs (AMD EPYC).", "phonopy, phonon density of states from given force constants (20 atoms): 1 s on 4 vCPUs (AMD EPYC).", "phonopy, phonon dispersion from given force constants (20 atoms): 2 s on 4 vCPUs (AMD EPYC).", "Together these used 16 vCPU-hours."]}}